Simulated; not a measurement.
{"film": "amorphous Sn–Zn oxide (Sn:Zn = 2:1)", "defect": "one H in an oxygen vacancy", "series": "Single H atoms in oxygen vacancies in amorphous Sn–Zn oxide (Sn:Zn = 2:1), from site to site", "method": "Plane-wave PAW DFT in our DFT code, at the one k-point (¼, ¼, ¼) and at the film's own fixed lattice. r²SCAN found the structures, with the middle of a smooth cutoff at 330 eV in the searches and then at 540 eV. HSE06, DD-PBE0 and HISS are single points at those structures, at 510 eV. DD-PBE0 has 1/ε∞ = 0.261 of exact exchange, by the film's calculated ε∞, and HISS is a double range-separated hybrid. An even number of electrons was relaxed without spin, and then tested for a lower magnetic state in r²SCAN, but in the hybrids only at saddles with a narrow gap. \"HSE06, relaxed\" is no single point, but has each structure converged again in HSE06. At each charge DFT relaxed starting structures about the site, and for a full shell that stayed there a learned potential proposed more. The lowest form at the site was taken, which needn't be the lowest in the cell. Where hops were searched, it then settled, step by step, into any lower minimum that it reaches with its electrons kept, either over less than 0.2 eV or, if that minimum is no hop away, by a way no higher than its lowest hop. Values are for the settled form unless they say otherwise. Only forms with the H on metal were searched, and a hydroxyl beside trapped electrons may lie lower, as one did by 1.1 eV in r²SCAN in a cell of amorphous SnO₂. Further electrons count as the defect's if a metal within 4.2 Å of the H has a good share of them, so their trap may be a new bond beside it. Some starts at −1 moved metals, an O or the H by 1 to 3 Å to make room for one, and how fast such a form arises is unknown. The learned potential followed up only the first round of those starts, and only where that gave a new or lower form. A formation energy has the Fermi level at the conduction edge, counts O from ½O₂ and H from ½H₂ at rest, and has Kumagai and Oba's correction for a charge's images. A level (q/q′) is the Fermi level at which those charges tie. Levels are counted from the same method's conduction edge in the perfect cell, with its atoms at rest, so a negative one is in the gap and a positive one in the band. That edge is at Γ, from a 2×2×2 mesh. Electrons that spread over more than a quarter of the atoms are the band's, and give no value. Atoms' shares and charges, lengths and harmonic wavenumbers are r²SCAN's. A free energy adds the ideal gas and three modes for each atom that comes or goes, and no other change in the film's vibrations or edges. To see whether the glass itself had relaxed, each full shell's form was undone, with any missing O put back in the best of up to 25 holes. A form one hop away wasn't, and may include such a gain. It's the end of one of the lowest few hops, and others may end lower. A metal counts as bonded to O and to H within 2.6 and 2.35 Å for Sn and 2.5 and 2.25 Å for Zn. A bond to O is broken or made if it passes that by 0.15 Å on both sides. Coordinates are in Å from the O, the vacant site, the H or the middle of two H.", "film's_making": "The film is modelled by 6 cubic and periodic cells of 152 atoms, with no surface and no hydrogen of their own. They're fully oxidised (Sn at +4, Zn at +2), so no cation dopes them, and they have no carriers. A learned potential cooled each from a melt, at 30 K/ps from 1,900 to 700 K, at no pressure. Its cations began mixed at random, and cells so small can't show whether they would separate. r²SCAN relaxed the cells to zero pressure, though a cube keeps a shear stress, mostly of 1 to 2 GPa, and aged them: it put a vacancy (neutral, and +2) or a proton at each O, or a hydride beside each metal atom, relaxed, undid that and relaxed again, and kept forms that were over 0.04 eV lower with no O–O or metal–metal bond. A wider search can still find lower ones. A sputtered or ALD film isn't made so, and its structure may differ.", "known_errors": "A random sample of defects was repeated, across some tens of amorphous oxides of In or Sn with various other cations. At the same structures, 34 r²SCAN levels differed in VASP by 0.03 eV, and 70 formation energies by 0.05 (root mean squares; 2 and 4% of the gap). From each method's conduction edge, 136 levels lay on average 0.53 eV higher in r²SCAN than in the RPA with G₀W₀'s edge, and 0.38 higher in HSE06 (20 and 14% of G₀W₀'s gap). DD-PBE0's and HISS's differed from the RPA's by 2 and 4% of it (root mean squares), though their gaps are 19 and 23% wider. None of those was a one-electron level, or that of a hydroxyl's own search. The following tests are of the same methods in amorphous In–Ga–Zn oxides, and not in this film. At 34 sites r²SCAN's search was repeated with twice the effort and another seed. Of their 60 forms, 49 kept their energy within 0.05 eV. Seven came out lower, by up to 0.4 eV (about 30% of r²SCAN's gap), and four higher, by up to 0.75. Forms in five compositions were relaxed again in cells eight times as large, in r²SCAN at the lower cutoff and with no new search. Some bare vacancies then gave their electrons to the band, and fell by 0.4 to 1.5 eV (30% of r²SCAN's gap or more), so the small cell can hold forms that a film wouldn't. They were all three neutral ones whose filled level lay within 0.3 eV of the conduction edge, three of 13 from there to 0.7, and seven of nine at +1 within 0.6, but none of 13 deeper forms. With electrons kept at the defect, 39 levels moved by 0.05 eV (root mean square; 4% of that gap), and 81 formation energies by 0.06, but 20 others, in which more than five atoms move over 0.5 Å, by 0.18 (15%). Those tests were made before starts that rearrange the film were added at −1. With about twice the starts, that form's energy then stayed within 0.05 eV at 11 of 16 sites, fell at two, by up to 0.7 eV (about half of r²SCAN's gap), and rose at three, by up to 0.5. In cells eight times as large, 20 forms with two electrons trapped beside one H were relaxed again too. Five of the nine whose filled level lay over r²SCAN's conduction edge or within 0.3 eV of it gave them to the band, but none of 11 deeper ones. With their electrons kept, their levels moved by 0.05 eV (root mean square; 3% of r²SCAN's gap).", "lab_check": "Nothing that this method gives for defects in this film has been checked against measurements. Against six measured amorphous oxides with Sn or Mg, HSE06's gaps were on average 31% too narrow, and HISS's and DD-PBE0's 12 and 15% off (root mean squares). What follows is of the same method in oxides of In, Ga and Zn alone. We found no measured thermodynamic level or formation energy of this defect in an amorphous film, so those and their trends with composition are unchecked. In crystalline ZnO, r²SCAN makes H on an O site a shallow donor, as is observed. Five of hydrogen's harmonic wavenumbers in crystalline ZnO and In₂O₃ were 5.3% from measured ones in r²SCAN (root mean square, with the stretches' anharmonicity taken out), which just misses our bar of 5%. This defect's two were 8% low and 5% high. HSE06's gap of amorphous InGaZnO₄ is 21% under measured ones, and DD-PBE0's and HISS's are 8 to 9% over.", "cell": {"atoms": "Sn38 Zn19 O95", "side_Å": 12.38, "film's_density_g/cm³": 6.33}, "site": "cell 6, site 85 (Sn3Zn), an O that was chosen at random, apart from its cell's others", "that_O_in_the_perfect_film": {"its_metals_(and_how_many_O_each_has)": "Sn at 2.14 Å (6 O), Zn at 2.16 Å (4 O), Sn at 2.28 Å (6 O), Sn at 2.49 Å (6 O)", "Bader_charge_e": -1.36, "electron's_potential_energy_over_the_mean_at_O_eV": -0.15, "atoms_within_3.5_Å_xyz": "O 0.00 0.00 0.00; Sn -1.10 -1.40 1.20; Zn -0.91 1.96 0.05; Sn 1.13 0.92 -1.76; Sn 2.17 -0.31 1.20; O 0.70 -1.32 2.19; Zn 0.93 -2.26 -1.07; Sn -2.15 -0.40 -1.72; O -0.82 0.85 -2.54; O 0.72 2.61 -0.74; O 1.54 -0.90 -2.34; O 2.83 0.93 -0.38; O -2.74 -1.24 0.01; O -0.36 -3.04 0.20; O -2.72 1.34 -0.52; O -1.02 -1.90 -2.27; O 1.76 1.46 2.15; O 2.59 -1.90 0.05; O -2.31 0.03 2.23"}, "cell's_gap_eV": {"r²SCAN": 1.19, "DD-PBE0": 3.09, "HISS": 3.2}, "calculated_static_permittivity_in_the_correction": 14.4, "charges": [{"charge": "+1", "starting_structures": "24", "hydrogen_is": "H on metal", "hydrogen": [{"nearest_O_Å": 2.58, "its_metals": "Sn at 1.87 Å (5 O)", "Bader_charge_e": -0.51}], "from_the_chosen_site_Å": 0.4, "film's_change": {"furthest_move": "Zn by 0.75 Å", "move_over_0.5_Å": "2 Zn and 1 O", "bonds_broken": "1 Zn–O", "bonds_made": "2 Zn–O"}, "atoms_within_3.5_Å_xyz": "H 0.00 0.00 0.00; Sn -0.82 -1.19 1.19; Sn -1.85 -0.22 -1.69; O 1.05 -1.06 2.11; Zn 1.27 -2.08 -1.04; O -0.46 1.04 -2.46; O -2.48 -1.11 0.01; Sn 1.57 1.22 -1.89; Zn -0.83 2.66 -0.47; O -0.02 -2.83 0.22; O -0.69 -1.70 -2.24; O -2.48 1.45 -0.52; Sn 2.66 -0.13 1.23; O 1.83 -0.68 -2.30; O 1.05 2.74 -0.73; O -2.04 0.24 2.24; O 3.13 1.08 -0.43; O 2.92 -1.73 0.07; O 2.20 1.64 2.12", "H's_wavenumbers_cm⁻¹": [1343, 807, 646], "formation_energy_eV": {"r²SCAN": 3.26, "DD-PBE0": 3.53, "HISS": 3.79}, "of_which_the_images'_correction_in_r²SCAN_eV": 0.07, "to_add_for_a_free_energy_eV": {"for its H, against 0.05 bar of H₂": {"100 °C": 0.29}, "note": "Those two gases can't be in equilibrium together. In H₂, water sets a far lower potential for O, which wasn't calculated."}}, {"charge": "0", "starting_structures": "11, of which 2 gave electrons to the conduction band and 2 trapped their charge elsewhere in the film", "hydrogen_is": "H on metal", "hydrogen": [{"nearest_O_Å": 2.426, "its_metals": "Sn at 1.98 Å (5 O), Sn at 2.14 Å (5 O)", "Bader_charge_e": -0.52}], "trapped_electrons": {"of_the_highest_filled_level": "Sn with 4 O has 18% (and gains 0.52 e), Sn with 5 O has 9% (and gains 0.34 e)", "closest_of_those_metals": "Sn–Sn at 3.07 Å, against 3.25 in the perfect film"}, "from_the_chosen_site_Å": 0.47, "film's_change": {"furthest_move": "O by 1.94 Å", "move_over_0.5_Å": "9 O, 3 Zn and 1 Sn", "bonds_broken": "5 Sn–O and 2 Zn–O", "bonds_made": "2 Sn–O and 5 Zn–O"}, "trapped_electrons'_Kohn–Sham_level_eV": {"r²SCAN": -0.96, "DD-PBE0": -2.42, "HISS": -2.4}, "formation_energy_eV": {"r²SCAN": 5.08, "DD-PBE0": 4.98, "HISS": 5.31}}, {"charge": "−1", "starting_structures": "135, of which 72 gave electrons to the conduction band, 12 trapped their charge elsewhere in the film and 3 went to another place or bonding", "hydrogen_is": "H on metal", "hydrogen": [{"nearest_O_Å": 2.398, "its_metals": "Sn at 1.93 Å (5 O), Sn at 1.99 Å (5 O)", "Bader_charge_e": -0.52}], "trapped_electrons": {"of_the_highest_filled_level": "Sn with 4 O has 16% (and gains 0.74 e), Sn with 5 O has 9% (and gains 0.47 e)", "closest_of_those_metals": "Sn–Sn at 2.83 Å, against 3.25 in the perfect film"}, "from_the_chosen_site_Å": 0.61, "film's_change": {"furthest_move": "O by 1.97 Å", "move_over_0.5_Å": "10 O, 3 Zn and 1 Sn", "bonds_broken": "5 Sn–O and 2 Zn–O", "bonds_made": "2 Sn–O and 5 Zn–O"}, "atoms_within_3.5_Å_xyz": "H 0.00 0.00 0.00; Sn 0.61 0.84 -1.62; Sn 1.55 -0.38 1.19; O -0.03 -1.49 1.88; O 2.30 0.90 -0.33; O 0.90 -1.03 -2.17; O 0.17 2.56 -0.62; O -1.40 0.85 -2.20; Sn -1.99 -1.59 1.04; O 1.11 1.35 2.21; Zn -1.74 2.27 -0.46; O 2.17 -2.02 0.16; Zn 0.75 -2.83 -0.84; Sn -2.62 -0.67 -1.55; O -1.07 -3.04 -0.17; Zn 1.75 2.93 0.74", "H's_wavenumbers_cm⁻¹": [1374, 1073, 776], "trapped_electrons'_Kohn–Sham_level_eV": {"r²SCAN": -0.8, "DD-PBE0": -2.24, "HISS": -2.16}, "formation_energy_eV": {"r²SCAN": 4.47, "DD-PBE0": 3.64, "HISS": 3.8}, "of_which_the_images'_correction_in_r²SCAN_eV": 0.1, "to_add_for_a_free_energy_eV": {"note": "Those two gases can't be in equilibrium together. In H₂, water sets a far lower potential for O, which wasn't calculated."}}], "level_(+1/−1)_from_the_conduction_edge_eV": {"r²SCAN": 0.6, "DD-PBE0": 0.05, "HISS": 0.01}, "stable_charge_at_the_conduction_edge,_before_any_hop": {"r²SCAN": "+1", "DD-PBE0": "+1", "HISS": "+1"}, "those_methods_agree_on_it": true, "formation_energy_of_this_site's_vacancy_with_no_H,_before_any_settling_elsewhere,_by_charge_eV": {"+2": {"r²SCAN": 3.7, "DD-PBE0": 4.49}, "0": {"r²SCAN": 4.08, "DD-PBE0": 3.95, "HISS": 4.46}}, "energy_of_filling_it_from_H₂,_for_each_H,_with_electrons_at_the_conduction_edge_eV": {"from charge 0 to +1": {"r²SCAN": -0.82, "DD-PBE0": -0.42, "HISS": -0.67}, "from charge +2 to +1": {"r²SCAN": -0.44, "DD-PBE0": -0.96, "HISS": -1.03}}, "notes": ["At charge 0, the program warns of unconfirmed_state in HSE06, DD-PBE0, HISS and relaxed HSE06.", "At charge −1, a start whose charge was trapped further off, and so doesn't count as this defect's, lay 0.4 eV lower in the search.", "At charge −1, the film doesn't go back once the defect is undone, but in r²SCAN stays 0.81 eV over where it began.", "HSE06's relaxation of the perfect film moved an atom by 0.7 Å, so its formation energies may include a change of the film's own."], "note_on_the_runs": "A run of rough relaxations has up to four, with the time of all and the steps of the longest.", "run_times": ["rough r²SCAN relaxations of a search, in our DFT code, 85 runs (152 atoms): 55 to 2,448 s each on 4 vCPUs (AMD EPYC, AMD EPYC 9755, Intel Xeon).", "relaxations with a learned potential, and not DFT, 2 runs (152 atoms): 5 to 10 s each on one shared H100.", "r²SCAN relaxation and single point, in our DFT code, 8 runs (152 atoms): 158 to 914 s each on 8 vCPUs (AMD EPYC, AMD EPYC 9755, Intel Xeon).", "single points in HSE06, DD-PBE0, HISS, with the search for lower states, in our DFT code (152 atoms): 5,118 s on 16 vCPUs (Intel Xeon).", "HSE06 relaxation and single point, in our DFT code (152 atoms): 364 s on 16 vCPUs (AMD EPYC).", "single points in HSE06, DD-PBE0, HISS, with the search for lower states, in our DFT code, 5 runs (152 atoms): 38 to 151 s each on one H100.", "HSE06 relaxation and single point, in our DFT code, 5 runs (152 atoms): 22 to 63 s each on one H100.", "r²SCAN force constants by finite differences, in our DFT code, 3 runs (152 atoms): 148 to 299 s each on 8 vCPUs (AMD EPYC, AMD EPYC 9755).", "the molecule O₂ in each method, in our DFT code (2 atoms): 289 s on 8 vCPUs (AMD EPYC 9755).", "the molecule H₂ in each method, in our DFT code (2 atoms): 115 s on 8 vCPUs (AMD EPYC 9755).", "single points in r²SCAN, HSE06, DD-PBE0, HISS, with the search for lower states, in our DFT code (152 atoms): 123 s on one H100.", "single points in HSE06, with the search for lower states, in our DFT code (152 atoms): 34 s on one H100."]}